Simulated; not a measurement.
{"formula": "VNiPd4", "space_group": "C2/m", "property": "electric field gradients and quadrupole couplings", "method": {"name": "r²SCAN", "program": "our DFT code", "known_error": "In our tests on 74 crystals, none a known magnet or with a U, 83 quadrupole couplings lay typically 10% from the measured ones, but small ones can be far off, and in four salts with nearly degenerate d orbitals Fe's Mössbauer splittings were mostly 1.6 to 3 times too large."}, "notes": ["The gradients are for atoms at rest. Vzz is the tensor's principal value of largest size. A coupling is the size of eQVzz/h, for the isotope's tabulated quadrupole moment Q (Stone, IAEA, INDC(NDS)-0833, 2021). A site's number counts its element's sites in the structure's order.", "The gradient at Ni is less sure than the known error says. In our repeats of gradients over 0.3 × 10²¹ V/m² that passed our other checks, our DFT code's and VASP's sizes differed by over a quarter at 17 of 48 sites of Ni and 12 of 44 of Ir, against 4% of all others.", "The gradients are those of the magnetic state, whose order, uneven filling of the orbitals or slight distortion can give a site a gradient or an asymmetry that the structure's symmetry forbids. Where it makes a site's atoms differ, the largest is given. An NQR line leaves out the hyperfine field of that order, which would split it.", "The remaining notes are on the crystal's structure and ground state.", "r²SCAN can give a metal moments that are too large, or that the real one lacks, and can choose the wrong order."], "caution": "Some of these results are doubtful; see the notes after them.", "values": {"sites": {"V": {"Vzz_1e21_V_per_m2": -1.5, "asymmetry": 0.72, "Vzz_axis": "at 44° to its shortest bond (to Pd)", "isotope": "51V", "quadrupole_coupling_size_MHz": 1.89, "highest_NQR_line_MHz": 0.383}, "Ni": {"Vzz_1e21_V_per_m2": -2.35, "asymmetry": 0.02, "isotope": "61Ni", "quadrupole_coupling_size_MHz": 9.2, "highest_NQR_line_MHz": 4.6}, "Pd1": {"Vzz_1e21_V_per_m2": -3.85, "asymmetry": 0.91, "isotope": "105Pd", "quadrupole_coupling_size_MHz": 61.4, "highest_NQR_line_MHz": 16.5}, "Pd2": {"Vzz_1e21_V_per_m2": 5.03, "asymmetry": 0.07, "isotope": "105Pd", "quadrupole_coupling_size_MHz": 80.2, "highest_NQR_line_MHz": 24.0}}}, "structure": {"cell": {"a": 4.622, "b": 8.304, "c": 4.61, "beta": 107.68}, "sites": [["V", "2a", 0, 0, 0], ["Ni", "2d", 0, 0.5, 0.5], ["Pd", "4g", 0, 0.3392, 0], ["Pd", "4h", 0, 0.1615, 0.5]], "relaxed_in": "r²SCAN", "starting_structure": "a calculated one from the Alexandria database"}, "ground_state": {"method": "r²SCAN", "program": "our DFT code", "energy_above_hull_meV_per_atom": 63, "magnetic_order": "ferrimagnetic"}, "notes_on_the_results": {"notes": ["By Löwdin's projections, V's d orbitals hold 3.69 electrons, and dxy + dx²−y² − (dxz + dyz)/2 − dz² is −0.03, with z along the axis of Vzz. These counts move charge from anions to cations, so they compare only between sites with like neighbours, and to about 0.03 electron. A positive imbalance makes Vzz more positive, but uneven p orbitals, which aren't counted, often outweigh it.", "The gradient at Pd1 and Pd2 is what is left of large parts that cancel. In our repeats of gradients over 0.3 × 10²¹ V/m² that passed our other checks, our DFT code's and VASP's sizes differed by over a quarter at 3 of 36 sites of Pd and 12 of 55 of Pt.", "At Ni, Pd1 and Pd2, a coarser mesh of k-points may change the gradient by up to a quarter, or by 0.04 × 10²¹ V/m² where it is small.", "Where the asymmetry is near 1, Vzz's sign and axis say little."]}, "run_times": {"this_property": ["Our DFT code, r²SCAN single point with electric field gradients, 2 runs (6 atoms, spin-polarised): 99 s (2,304 k-points) and 4.2 min (4,500 k-points) on 16 vCPUs (AMD EPYC).", "Our DFT code, r²SCAN single point (6 atoms, 972 k-points, spin-polarised): 73 s on 16 vCPUs (AMD EPYC).", "Together these used 1.9 vCPU-hours."]}}